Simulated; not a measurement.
{"formula": "NaNiIO6", "space_group": "P312", "property": "elastic stiffness", "method": {"name": "r²SCAN, from the stresses under strains of about 1% with the atoms relaxed, at 0 K", "program": "dft", "known_error": "In our tests of r²SCAN on semiconductors and insulators without moments, the bulk modulus was typically 6% from the measured one (167 crystals), and the shear modulus 4%, mostly too high (57)."}, "notes": ["The constants are the independent ones, in Voigt's notation, with x along a and y in the plane of a and b.", "The first three moduli are a polycrystal's, as Hill's means of Reuss's and Voigt's bounds, and they give the sound speeds and the Debye temperature. The hydrostatic bulk modulus is a single crystal's, in the limit of zero pressure. The minimum conductivity is Cahill's estimate of what vibrations alone would carry in the same solid fully disordered, at high temperature, and isn't the crystal's.", "An elastically stable crystal can still have unstable vibrations.", "The values leave out spin–orbit coupling.", "The remaining notes are on the crystal's structure and ground state.", "The gap in r²SCAN is typically 20 to 30% too narrow, by our tests."], "caution": "Some of these results are doubtful; see the notes after them.", "values": {"bulk_modulus_GPa": 69.8, "shear_modulus_GPa": 40.6, "young_modulus_GPa": 102, "poisson_ratio": 0.26, "elastically_stable": true, "elastic_constants_GPa": {"C11": 235, "C12": 86.7, "C13": 24.3, "C33": 57.4, "C44": 20.5, "C15": -4.5}, "density_g_per_cm3": 4.62, "hydrostatic_bulk_modulus_GPa": 50.9, "bulk_modulus_bounds_GPa": [50.9, 88.7], "shear_modulus_bounds_GPa": [31.9, 49.2], "universal_anisotropy_index": 3.5, "bulk_over_shear_modulus": 1.72, "young_moduli_along_x_y_z_GPa": [197, 197, 53.7], "linear_compressibilities_along_x_y_z_per_TPa": [1.91, 1.91, 15.8], "longitudinal_sound_speed_km_per_s": 5.18, "transverse_sound_speed_km_per_s": 2.96, "mean_sound_speed_km_per_s": 3.29, "debye_temperature_K": 426, "minimum_lattice_thermal_conductivity_W_per_m_K": 1.2}, "structure": {"cell": {"a": 4.935, "c": 5.189}, "sites": [["Na", "1a", 0, 0, 0], ["Ni", "1d", "1/3", "2/3", 0.5], ["I", "1f", "2/3", "1/3", 0.5], ["O", "6l", 0.003, 0.3737, 0.7019]], "relaxed_in": "r²SCAN", "starting_structure": "a calculated one from the Materials Project"}, "ground_state": {"method": "r²SCAN", "program": "dft", "energy_above_hull_meV_per_atom": 0, "magnetic_order": "none"}, "notes_on_the_results": {"notes": ["The crystal is so anisotropic that its polycrystal's moduli are only a rough guide."]}, "run_times": {"this_property": ["r²SCAN relaxation in a fixed cell for the elastic constants, 4 runs (9 atoms, 6×6×6 k-mesh, 5 steps): 10 to 15 s each on 16 vCPUs (AMD EPYC), summing to 53 s.", "r²SCAN relaxation in a fixed cell for the elastic constants (9 atoms, 6×6×6 k-mesh, 2 steps): 16 s on 4 vCPUs (AMD EPYC).", "Together these used 15 vCPU-minutes."]}}